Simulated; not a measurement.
{"defect": "Si in place of C (an antisite)", "place": "5.8 Å into the 4H-SiC from interface 2, the C face, (000-1), of 4H-SiC under nitrided SiO₂", "stack": "nitrided SiO₂ on the polar faces of 4H-SiC", "series": ["Si on the C site of 4H-SiC in a stack of nitrided SiO₂ on the polar faces of 4H-SiC, by its depth at interface 2, the C face, (000-1), of 4H-SiC under nitrided SiO₂"], "model": "The clean cell has 283 atoms and is 11.1 × 11.1 Å in the plane. It repeats 15 Å of 4H-SiC and 12 Å of amorphous SiO₂, with no vacuum. In the plane the 4H-SiC has r²SCAN's lattice constant (a = 3.078 Å). The film is one small, fully bonded network of about 2.3 g/cm³, which stands in for the glass. It has five N atoms near interface 1, but its band edges and permittivity are taken as the pure oxide's. Interface 1 has six Si–O and five Si–N bonds to the film, with one C adatom on three Si. Interface 2 has three C–Si and three C–O bonds to the film, with eight threefold N atoms in place of C. The cell is one of 48 networks that were annealed by switching bonds under a model of springs, with three H atoms on chosen sorts of site. The learned potential PET-MAD relaxed the lowest, and r²SCAN chose among eight for a low energy, a clean gap, a small field in the channel and a usual density. The cell was aged until 47 anneals and pushes with PET-MAD proposed nothing that r²SCAN put 0.01 eV lower. r²SCAN then relaxed its atoms and its period. A real interface has many local structures, and this is only one.", "method": "Plane-wave PAW DFT in our DFT code, with waves that fade out about a cutoff of 510 eV and end at 561, the one k-point (¼, ¼, ¼) and 0.01 eV of Gaussian smearing. The meta-GGA r²SCAN and the screened hybrid HSE06 each relaxed all the atoms, at a fixed lattice. The learned potential PET-MAD, which knows no charge, relaxed 50 starts near this site and proposed 8 forms. Rough neutral single points, and then the relaxed states' orbitals, suggested which charges could be stable with the Fermi level between about -0.2 and 3.4 eV on HSE06's scale below. No charge past ±4 was tried, nor past ±2 in a cell that differs from the clean one only by an O atom or an added H. r²SCAN relaxed the likeliest forms, and some that were built by rule, with the charge +4, +3, +2, +1 or 0. In each charge that it held, it also relaxed any new form among the lowest two that another learned potential found from those forms and 32 or more distortions. That search had two rounds, whose starts and forms are counted together, repeats included. The second had more and other distortions, and handed up to twice as many forms to r²SCAN. HSE06 relaxed the lowest of them and further starts, with the charge +2, +1 or 0. Each charge's lowest state was then solved again, in every functional, with a free spin and a search for lower electronic states. A charge counts only if it stays at the defect. Its periodic images are removed by this study's own solution of Komsa and Pasquarello's model, with a Gaussian charge and a fitted dipole between layers of calculated permittivity, lined up at the far atoms. As a check, HSE06 relaxed each state again in a cell of twice the area, without that search. A layer's band edges are calculated apart, in the same functional on a k-mesh, and lined up by the potential at its inner atoms. They are the bulk material's, and lack a thin layer's confinement, though a monolayer's are those of the lone sheet. A crystal's have r²SCAN's shift from spin–orbit coupling, which nothing else has, and a glass's lie in the tails of its bands. No energy has vibrations or temperature.", "known_errors": "Against 10 measured levels of dangling bonds at Si and SiC under SiO₂, HSE06 was 0.58 eV off on average (28% of the gap). That failed our check, as it did no better between like cases than predicting no change. On Si its +1/0 levels were on average 0.31 eV too low (28%), and its 0/−1 levels 0.13 eV too high (12%). On SiC those of a C adatom over a second-layer C, which may not be the measured centre, were 2.01 eV too high (62%). On the hollow site, which was tried afterwards, its +1/0 level was 0.43 eV too low (13%), and its 0/−1 level 0.92 eV too high (28%). Against 46 measured levels of main-group defects in bulk crystals, placed in the middle of such stacks' channels, HSE06 gave a value for 43, and was 0.13 eV off on average (7% of the gap). That missed our marks, but beat predicting no change between like cases. Against 24 measured levels of transition metals placed likewise, HSE06 was 0.18 eV off on average (13% of the gap). That passed our check. Against 9 measured levels in insulators, which are less surely assigned, HSE06 gave a value for 7, and was 0.54 eV off on average (8% of the insulator's calculated gap), mostly too low. That missed our marks, but beat predicting no change between like cases. Against 36 measured valence offsets at insulators, HSE06 was 0.73 eV off on average (36% of their size), mostly too low. That missed our marks, but beat predicting no change between like cases. HSE06's isotropic hyperfine couplings were a median of 22% from 9 measured ones. That missed our marks, but beat predicting no change between like cases. A 4×4 k-mesh moved r²SCAN's formation energies of seven defects by up to 0.03 eV (about 1%) in a stack on Si that is 12 Å wide, and a Si vacancy's by 0.18 eV (about 5%) in one of 11 Å. The search for forms had one round unless the method says two, and it can miss a lower one, above all in a glass. After one round, a harder search put some charge over 0.1 eV lower in r²SCAN in 18 of 70 random defects, by 0.55 eV on average (19% of those formation energies) and up to 1.3. After two, a third round did so in 8 of 50 others, by 0.47 eV on average (23% of those formation energies) and up to 1.0. A state with fewer than two unpaired electrons had our DFT code's light search for lower electronic states, and its standard one lowered none of 180 such states. In 139 defects, VASP's r²SCAN levels on the same structures differed by 0.02 eV on average (0.8% of the first layer's HSE06 gap).", "notes": ["At a level outside the gap of 4H-SiC, one of the two charges would in time give its carrier to those bands. It stays at the defect here, since this thin cell's gap is wider or its own atoms hold it."], "conventions": "Edges, levels and orbitals count from each functional's own valence edge of 4H-SiC, where that layer comes nearest to the defect. A formation energy has the Fermi level there, and exchanges atoms with Si and graphite. A solid element has its r²SCAN structure, a dense k-mesh, and no spin unless it's Cr, Mn, Fe, Co or Ni. Atoms keep their numbers in the clean stack. The near atoms' places count from the defect's centre, with z across the layers. Each is at its periodic image nearest that, so a bond may cross the cell's edge. An IAO charge is an atom's charge in our DFT code's intrinsic atomic orbitals. A distortion includes any shift of whole layers against each other, which so small a cell can exaggerate.", "the_site_in_the_clean_stack_in_HSE06": {"atoms": [{"atom": "C71", "bonds_angstrom": ["Si 1.878", "Si 1.878", "Si 1.878", "Si 1.881"], "bond_angles_degrees": [108.7, 108.9, 109.1, 109.6, 110.0, 110.6], "iao_charge": -1.07}]}, "band_edges_eV": {"HSE06": {"4H-SiC": {"valence": 0.0, "conduction": 3.13}, "amorphous SiO₂": {"valence": -2.34, "conduction": 5.13}}, "HISS": {"4H-SiC": {"valence": 0.0, "conduction": 3.67}, "amorphous SiO₂": {"valence": -2.68, "conduction": 5.86}}, "TASK": {"4H-SiC": {"valence": 0.0, "conduction": 2.96}, "amorphous SiO₂": {"valence": -2.17, "conduction": 6.32}}, "r²SCAN": {"4H-SiC": {"valence": 0.0, "conduction": 2.6}, "amorphous SiO₂": {"valence": -1.9, "conduction": 4.46}}, "G₀W₀ from HSE06, in the bulk crystal, on HSE06's scale, with no like correction to the defect's levels": {"known_error": "G₀W₀'s edges aren't shown to be better than the hybrids'. It has no vertex terms or vibrations, its gap of Si is 1.41 eV, or 26% over the 1.12 measured at room temperature, and a start from r²SCAN made seven crystals' gaps 6 to 15% narrower.", "4H-SiC": {"valence": -0.68, "conduction": 3.01}}}, "lowest held charges as the Fermi level rises through the gap of 4H-SiC": {"HSE06": ["+1", "0"], "HISS": ["+1", "0"], "TASK": ["+1", "0"], "r²SCAN": ["+1", "0"]}, "charge_transition_levels": [{"charges": "+2/+1", "eV": {"HSE06": -0.24, "HISS": -0.22, "TASK": -0.39, "r²SCAN": -0.32}, "against 4H-SiC": {"under the valence edge": ["HSE06", "HISS", "TASK", "r²SCAN"]}, "in_HSE06": {"both_charges_can_be_the_lowest": true, "mass_weighted_distortion_angstrom_root_u": 0.9, "from the edges of 4H-SiC, eV": {"over_valence": -0.24, "under_conduction": 3.37}, "from the edges of amorphous SiO₂, eV": {"over_valence": 2.1, "under_conduction": 5.37}, "at the fixed atoms of charge +2": {"vertical_level_eV": 0.04, "relaxation_energy_eV": 0.28}, "eV in a cell of twice the area": -0.26}}, {"charges": "+1/0", "eV": {"HSE06": 0.33, "HISS": 0.46, "TASK": 0.12, "r²SCAN": 0.11}, "against 4H-SiC": {"in the gap": ["HSE06", "HISS", "TASK", "r²SCAN"]}, "in_HSE06": {"both_charges_can_be_the_lowest": true, "mass_weighted_distortion_angstrom_root_u": 0.9, "from the edges of 4H-SiC, eV": {"over_valence": 0.33, "under_conduction": 2.81}, "from the edges of amorphous SiO₂, eV": {"over_valence": 2.67, "under_conduction": 4.81}, "at the fixed atoms of charge +1": {"vertical_level_eV": 0.71, "relaxation_energy_eV": 0.38}, "at the fixed atoms of charge 0": {"vertical_level_eV": 0.03, "relaxation_energy_eV": 0.3}, "eV in a cell of twice the area": 0.31}}], "U = E(q+1) + E(q−1) − 2E(q), in eV, by q": {"+1": {"HSE06": 0.56, "HISS": 0.68, "TASK": 0.51, "r²SCAN": 0.43}}, "charge_states": [{"charge": "+2", "formation_energy_eV": {"HSE06": 4.29, "HISS": 4.29, "r²SCAN": 4.7}, "in_HSE06": {"net_spin_moment_mu_B": 0, "atoms": [{"atom": "Si284", "bonds_angstrom": {"Si88": 2.159, "Si83": 2.171, "Si56": 2.184, "Si85": 2.333}, "bond_angles_degrees": [105.5, 105.5, 108.0, 111.6, 112.5, 113.2], "iao_charge": 0.0}], "new_bonds_angstrom": {"Si56–Si284": 2.18, "Si83–Si284": 2.17, "Si85–Si284": 2.33, "Si88–Si284": 2.16}, "largest_move_of_a_host_atom_angstrom": {"within 5 Å": 0.38, "beyond": 0.08}, "localised_orbitals": [{"eV": -0.05, "spin": "both", "filling": 0.0, "share_on_the_near_atoms": 0.68, "largest_shares": {"Si284": 0.21, "Si85": 0.11, "C100": 0.07, "C73": 0.06}}], "included_correction_for_periodic_images_eV": 0.26, "near_atoms_angstrom": {"Si284": [-0.05, 0.05, -0.02], "Si88": [0.53, 1.98, 0.74], "Si83": [-1.96, -0.64, 0.76], "Si56": [0.04, -0.02, -2.2], "Si85": [1.52, -1.51, 0.72], "C100": [1.25, -1.22, 2.49], "C68": [-2.99, 0.73, -0.02], "C73": [3.0, -0.76, -0.03], "C72": [-0.86, 3.0, -0.05], "C38": [-1.72, -0.52, -2.57], "C70": [0.85, -3.02, -0.05], "C74": [2.19, 2.27, -0.03], "C103": [0.43, 1.77, 2.59], "C98": [-1.76, -0.52, 2.59], "C43": [0.45, 1.76, -2.6], "C65": [-2.19, -2.3, -0.03], "C40": [1.32, -1.29, -2.61]}}, "change of HSE06's formation energy in a cell of twice the area, eV": 0.04}, {"charge": "+1", "formation_energy_eV": {"HSE06": 4.05, "HISS": 4.06, "r²SCAN": 4.38}, "in_HSE06": {"net_spin_moment_mu_B": 1, "atoms": [{"atom": "Si284", "bonds_angstrom": {"Si88": 2.155, "Si83": 2.165, "Si56": 2.17, "Si85": 2.235}, "bond_angles_degrees": [107.0, 107.4, 109.1, 110.5, 111.1, 111.5], "iao_charge": -0.11}], "new_bonds_angstrom": {"Si56–Si284": 2.17, "Si83–Si284": 2.16, "Si85–Si284": 2.24, "Si88–Si284": 2.16}, "largest_move_of_a_host_atom_angstrom": {"within 5 Å": 0.31, "beyond": 0.07}, "hirshfeld_spins": {"Si284": 0.23, "Si85": 0.14, "C100": 0.06, "C73": 0.06}, "hyperfine_couplings_MHz": [{"atom": "Si284", "isotope": "Si-29", "isotropic": -1.6, "principal_values": [-97.2, 45.8, 46.5]}, {"atom": "Si85", "isotope": "Si-29", "isotropic": -0.8, "principal_values": [-51.7, 24.5, 24.9]}, {"atom": "C100", "isotope": "C-13", "isotropic": 13.5, "principal_values": [4.9, 5.3, 30.3]}, {"atom": "C73", "isotope": "C-13", "isotropic": 12.1, "principal_values": [4.2, 4.5, 27.7]}], "localised_orbitals": [{"eV": 0.53, "spin": "down", "filling": 0.0, "share_on_the_near_atoms": 0.73, "largest_shares": {"Si284": 0.23, "Si85": 0.14, "C100": 0.06, "C73": 0.06}}], "included_correction_for_periodic_images_eV": 0.07, "near_atoms_angstrom": {"Si284": [-0.02, 0.02, -0.01], "Si88": [0.51, 1.98, 0.73], "Si83": [-1.95, -0.61, 0.74], "Si56": [0.02, 0.0, -2.18], "Si85": [1.48, -1.46, 0.7], "C100": [1.28, -1.25, 2.52], "C68": [-3.02, 0.74, -0.02], "C73": [3.03, -0.77, -0.02], "C72": [-0.87, 3.01, -0.04], "C38": [-1.73, -0.52, -2.58], "C74": [2.19, 2.27, -0.02], "C70": [0.87, -3.03, -0.04], "C103": [0.44, 1.77, 2.58], "C65": [-2.18, -2.29, -0.03], "C98": [-1.76, -0.52, 2.58], "C40": [1.31, -1.28, -2.6], "C43": [0.44, 1.77, -2.61]}}, "change of HSE06's formation energy in a cell of twice the area, eV": 0.02}, {"charge": "0", "formation_energy_eV": {"HSE06": 4.38, "HISS": 4.53, "r²SCAN": 4.49}, "in_HSE06": {"net_spin_moment_mu_B": 0, "atoms": [{"atom": "Si284", "bonds_angstrom": {"Si88": 2.144, "Si85": 2.144, "Si83": 2.146, "Si56": 2.158}, "bond_angles_degrees": [108.7, 109.0, 109.4, 109.5, 109.7, 110.5], "iao_charge": -0.25}], "new_bonds_angstrom": {"Si56–Si284": 2.16, "Si83–Si284": 2.15, "Si85–Si284": 2.14, "Si88–Si284": 2.14}, "largest_move_of_a_host_atom_angstrom": {"within 5 Å": 0.28, "beyond": 0.07}, "localised_orbitals": [{"eV": 0.2, "spin": "both", "filling": 1.0, "share_on_the_near_atoms": 0.63, "largest_shares": {"Si284": 0.17, "Si85": 0.09, "C73": 0.05, "C100": 0.05}}], "included_correction_for_periodic_images_eV": 0.0, "near_atoms_angstrom": {"Si284": [0.0, 0.0, 0.0], "Si88": [0.48, 1.97, 0.71], "Si85": [1.46, -1.42, 0.68], "Si83": [-1.94, -0.57, 0.71], "Si56": [0.0, 0.01, -2.16], "C100": [1.3, -1.27, 2.54], "C74": [2.17, 2.26, -0.02], "C68": [-3.05, 0.75, -0.02], "C65": [-2.17, -2.28, -0.02], "C103": [0.44, 1.76, 2.58], "C72": [-0.88, 3.03, -0.04], "C98": [-1.75, -0.52, 2.57], "C38": [-1.74, -0.51, -2.58], "C40": [1.31, -1.27, -2.59], "C73": [3.07, -0.79, -0.01], "C70": [0.89, -3.05, -0.03], "C43": [0.43, 1.77, -2.61]}}, "change of HSE06's formation energy in a cell of twice the area, eV": 0.0}], "to_add_to_HSE06's_formation_energies_eV": {"with Si from 4H-SiC that is in equilibrium with the element C": 0.55, "with C from 4H-SiC that is in equilibrium with the element Si": -0.55}, "charges_tried_and_not_held": {"r²SCAN": {"+4": "a hole lay in the stack's own filled states, wholly or in part", "+3": "a hole lay in the stack's own filled states, wholly or in part"}}, "agreement_of_the_functionals": {"formation_energies_of_one_sign": "3 of 3"}, "run_times": ["r²SCAN relaxation in our DFT code, 15 runs (283 atoms): 42 to 734 s each on 16 vCPUs (AMD EPYC, Intel Xeon, Intel Xeon 6975P-C, Intel Xeon Platinum 8259CL).", "search of the defect's forms with the learned potential PET-MAD, 2 runs (283 atoms): 339 to 443 s each on 16 vCPUs (AMD EPYC, Intel Xeon).", "r²SCAN single point with a search for lower states in our DFT code (283 atoms): 96 s on 16 vCPUs (AMD EPYC).", "r²SCAN rough single points on the proposed forms in our DFT code, 2 runs (283 atoms): 85 to 113 s each on 16 vCPUs (AMD EPYC, Intel Xeon 6975P-C).", "relaxations with a learned potential, and not DFT, 6 runs (283 atoms): 3 to 14 s each on one shared H100.", "r²SCAN single point with a search for lower states in our DFT code, 3 runs (283 atoms): 12 to 25 s each on one H100.", "r²SCAN relaxation in our DFT code, 5 runs (283 atoms): 13 to 21 s each on one H100.", "HSE06 relaxation in our DFT code (283 atoms): 272 s on 16 vCPUs (AMD EPYC).", "HSE06 single point with a search for lower states in our DFT code, 7 runs (283 atoms): 33 to 48 s each on one H100.", "HSE06 relaxation in our DFT code, 6 runs (283 to 566 atoms): 15 to 70 s each on one H100.", "HISS single point with a search for lower states in our DFT code, 3 runs (283 atoms): 46 to 71 s each on one H100.", "HISS single point with a search for lower states in our DFT code (283 atoms): 56 s on one H200.", "TASK single point with a search for lower states in our DFT code, 3 runs (283 atoms): 11 to 26 s each on one H100.", "TASK single point with a search for lower states in our DFT code (283 atoms): 86 s on 16 vCPUs (AMD EPYC).", "HSE06 relaxation in our DFT code (566 atoms): 36 s on one H200."]}